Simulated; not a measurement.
{"formula": "Ca2Rh12Ge7", "space_group": "P-6", "property": "Bader charges", "method": {"name": "r²SCAN, with Bader's analysis of the density", "program": "our DFT code", "known_error": "In our tests on over 100 crystals, our DFT code's and VASP's mean charges of an element differed by 0.01 e in the median, and by about 0.3 e at most, in perchlorates, where our DFT code's match a calculation with all the electrons."}, "notes": ["Sites are numbered by element in the order of the structure's list, and are given only where an element's atoms differ by 0.05 e or more.", "A Bader charge is not an oxidation state: in a salt it's usually smaller, and in an alloy it also counts how the atoms share the space.", "Our own script averages the atoms' charges, and gives any maximum of the density on a bond between two like atoms of a non-metal or metalloid to those atoms.", "Electrons between the atoms, as in an electride, count as an atom's unless the density has a maximum there."], "values": {"mean_charges_e": {"Ca": 1.42, "Rh": -0.41, "Ge": 0.3}, "charges_of_unlike_sites_e": {"Rh1": -0.51, "Rh2": -0.44, "Rh3": -0.5, "Rh4": -0.19, "Ge1": 0.44, "Ge2": 0.27, "Ge3": 0.28}, "mean_basin_volumes_Å3": {"Ca": 12.8, "Rh": 17.1, "Ge": 13.8}}, "structure": {"cell": {"a": 9.826, "c": 3.917}, "sites": [["Ca", "1a", 0, 0, 0], ["Ca", "1d", "1/3", "2/3", 0.5], ["Rh", "3j", 0.1065, 0.3931, 0], ["Rh", "3j", 0.3896, 0.2111, 0], ["Rh", "3k", 0.0506, 0.7704, 0.5], ["Rh", "3k", 0.5421, 0.1093, 0.5], ["Ge", "1e", "2/3", "1/3", 0], ["Ge", "3j", 0.0699, 0.6189, 0], ["Ge", "3k", 0.2643, 0.0426, 0.5]], "relaxed_in": "r²SCAN", "starting_structure": "a calculated one from the Alexandria database"}, "ground_state": {"method": "r²SCAN", "program": "our DFT code", "energy_above_hull_meV_per_atom": 0, "magnetic_order": "none"}, "run_times": {"this_property": ["Our DFT code, r²SCAN single point with Bader charges (21 atoms, 325 k-points): 46 s on 16 vCPUs (Intel Xeon)."]}}